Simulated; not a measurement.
{"material": "SrHf₀.₂₅Ge₀.₇₅O₃/SrGeO₃ on SrHf₀.₂₅Ge₀.₇₅O₃(001)", "family": "junctions of perovskite oxides", "design": {"substrate": "SrHf0.25Ge0.75O3", "face": "001", "first": "SrHf0.25Ge0.75O3", "second": "SrGeO3"}, "junction": "SrHf₀.₂₅Ge₀.₇₅O₃/SrGeO₃ on SrHf₀.₂₅Ge₀.₇₅O₃(001)", "structure": "perovskite", "substrate": "SrHf₀.₂₅Ge₀.₇₅O₃", "face": "(001)", "method": {"program": "dft", "version": "0.2.0 for most permittivities and relaxations of superlattices", "settings": "PAW at 520 eV. Each layer is relaxed in r²SCAN as a strained bulk crystal. Its band edges are those of a dielectric-dependent hybrid, which is PBE0 with its share of exact exchange set once to the inverse of the layer's electronic permittivity in r²SCAN. r²SCAN adds the shifts from a finer k-mesh and from spin–orbit coupling. The potentials at the atoms of an r²SCAN superlattice line up the two layers, whose middles are held while the interfaces relax, and the barriers are the mean of its two interfaces'."}, "check_against_measurements": {"summary": "The barrier for holes was compared with five measured junctions (Schafranek et al., 2011; Treske et al., 2015; Baniecki et al., 2017; Kim et al., 2019; Hoffmann et al., 2026), which are too few for a verdict. Two of the five are photoemission values that their authors think 0.3 and 0.4 eV too small, and two more junctions were left out since laboratories disagree. Its mean error was 0.58 eV in a value, more than the measured values' mean size of 0.34 eV, and 0.43 eV in a change between two junctions, which beats predicting no change (0.73 eV) only through one of the five. Two barriers calculated as 1.1 eV were measured as 0.16 and 0.30 eV, and one calculated as −0.54 eV as 0.15 eV. HSE06, which hadn't been chosen beforehand, did better on the same five, with 0.37 eV in a value and 0.16 eV in a change. The barrier for electrons did worse than predicting no change, with a mean error of 1.2 eV on six junctions, whose values were derived from valence offsets and gaps, or from tunnelling fits that their authors call underestimates (Kim et al., 2017 and 2019; Cho et al., 2021). Alloys and the gaps are unchecked.", "properties": {"barrier for holes": {"bar": "missed, with too few cases, an error in a change of 0.43 eV, against a bar of 0.35 and 0.73 for predicting no change, and an error in a value of 0.58 eV, against a bar of 0.17", "least_change_taken_as_resolved": "0.75 eV"}}, "failed": {"barrier for electrons": "an error in a change of 0.83 eV, against a bar of 0.13 and 0.27 for predicting no change"}}, "warnings": "An alloy is one small ordered cell, the interfaces are undoped, and the atoms don't vibrate. Whether a layer could be grown, or would relax its strain, separate or take another structure, is untested. Each bulk layer keeps a centre of inversion, so a ferroelectric is calculated unpolarised. The superlattice's free planes can polarise. In five junctions with a titanate, barring their moves in the plane changed the r²SCAN line-up by up to 0.05 eV. Relaxed in the DFT code's r²SCAN, eleven alloys' lattice constants lay from 0.1% below to 0.8% above the interpolated ones, so an alloy's strains can be out by that much. Two B cations in equal amounts are in rock-salt order, whose gap may be far from a random alloy's. The layers share an AO plane at one interface and a BO₂ plane at the other, and the barriers are the mean of the two. Those planes leave no charge even where the cations' valences differ, so any electron gas is left out.", "definitions": "The barrier for electrons is the second layer's conduction edge less the first's, and that for holes is the first's valence edge less the second's. Of the four methods, the last is the result, and the only one that the check against measurements speaks of. The substrate only sets the lattice in the plane. Strain is positive under tension, against a lattice that in an alloy is interpolated linearly between calculated ones.", "barriers_from_the_first_layer_into_the_second_eV": {"r²SCAN": {"electrons": -1.953, "holes": -0.079}, "HSE06": {"electrons": -2.099, "holes": -0.048}, "dielectric-dependent hybrid": {"electrons": -2.195, "holes": -0.188}, "that hybrid with spin–orbit coupling": {"electrons": -2.195, "holes": -0.183}}, "calculated_alignment": "straddling (type I)", "layers": [{"material": "SrHf₀.₂₅Ge₀.₇₅O₃", "is_an_ordered_model_of_an_alloy": true, "strains_along_the_cell_vectors_in_the_plane_percent": [0.0, 0.0], "principal_strains_in_the_plane_percent": [0.0, 0.0], "strain_along_the_growth_percent": 0.55, "mean_bonds_A": {"Hf–O": 2.044, "Ge–O": 1.911}, "mean_B_O_B_angles_degrees": {"in the plane": 172.6, "across the plane": 179.9}, "electronic_permittivity_r2scan": 4.09, "share_of_exact_exchange": 0.244, "orbitals_of_the_edges_r2scan": {"valence": {"O 2p": 0.999}, "conduction": {"O 2s": 0.197, "O 2p": 0.203, "Hf 6s": 0.041, "Hf 5d": 0.007, "Ge 4s": 0.532, "Sr 5s": 0.014}}, "gap_eV": {"r²SCAN": 2.934, "HSE06": 4.011, "dielectric-dependent hybrid": 4.686, "that hybrid with spin–orbit coupling": 4.681}, "structure_before_relaxing_A": {"symbols": ["O", "O", "O", "O", "O", "O", "O", "O", "O", "O", "O", "O", "Hf", "Ge", "Ge", "Ge", "Sr", "Sr", "Sr", "Sr"], "cell": [[5.478, 0.0, 0.0], [0.0, 5.478, 0.0], [0.0, 0.0, 7.748]], "positions": [[1.23255, 1.50645, -0.193677], [3.97155, 1.23255, 0.193677], [1.50645, 4.24545, -0.193677], [4.24545, 3.97155, 0.193677], [0.273933, 0.0, 1.937], [2.465067, 2.739, 1.937], [1.23255, 1.50645, 4.067677], [3.97155, 1.23255, 3.680323], [1.50645, 4.24545, 4.067677], [4.24545, 3.97155, 3.680323], [-0.273933, 0.0, 5.811], [3.012933, 2.739, 5.811], [0.0, 0.0, 0.0], [2.739, 2.739, 0.0], [0.0, 0.0, 3.874], [2.739, 2.739, 3.874], [2.739, 0.0, 1.937], [0.0, 2.739, 1.937], [2.739, 0.0, 5.811], [0.0, 2.739, 5.811]]}, "structure_after_relaxing_A": {"symbols": ["O", "O", "O", "O", "O", "O", "O", "O", "O", "O", "O", "O", "Hf", "Ge", "Ge", "Ge", "Sr", "Sr", "Sr", "Sr"], "cell": [[5.478, 0.0, 0.0], [0.0, 5.478, 0.0], [-9.1e-05, -0.000186, 7.790945]], "positions": [[1.290189, 1.580303, 7.790212], [3.897526, 1.290297, 0.000775], [1.580383, 4.187517, 7.790169], [4.18772, 3.897511, 0.000733], [0.000989, -8.1e-05, 2.052197], [2.737707, 2.739038, 2.003434], [1.401149, 1.337931, 3.89629], [4.13991, 1.40108, 3.894569], [1.337999, 4.076733, 3.896376], [4.076759, 4.139882, 3.894655], [5.476919, -0.000105, 5.738748], [2.740202, 2.738776, 5.78751], [-0.0, -0.0, 0.0], [2.739, 2.739, 0.0], [-4.6e-05, -9.3e-05, 3.895472], [2.738954, 2.738907, 3.895472], [2.738937, -0.000118, 2.037014], [5.5e-05, 2.738911, 2.037035], [2.738972, -6.8e-05, 5.753931], [-0.000147, 2.738903, 5.753909]]}}, {"material": "SrGeO₃", "is_an_ordered_model_of_an_alloy": false, "strains_along_the_cell_vectors_in_the_plane_percent": [1.86, 1.86], "principal_strains_in_the_plane_percent": [1.86, 1.86], "strain_along_the_growth_percent": -1.34, "mean_bonds_A": {"Ge–O": 1.919}, "mean_B_O_B_angles_degrees": {"in the plane": 175.5, "across the plane": 173.1}, "electronic_permittivity_r2scan": 4.48, "share_of_exact_exchange": 0.223, "orbitals_of_the_edges_r2scan": {"valence": {"O 2p": 1.0}, "conduction": {"O 2s": 0.191, "O 2p": 0.208, "Ge 4s": 0.598}}, "gap_eV": {"r²SCAN": 0.902, "HSE06": 1.864, "dielectric-dependent hybrid": 2.303, "that hybrid with spin–orbit coupling": 2.303}, "structure_before_relaxing_A": {"symbols": ["O", "O", "O", "O", "O", "O", "O", "O", "O", "O", "O", "O", "Ge", "Ge", "Ge", "Ge", "Sr", "Sr", "Sr", "Sr"], "cell": [[5.478, 0.0, 0.0], [0.0, 5.478, 0.0], [0.0, 0.0, 7.522385]], "positions": [[1.23255, 1.50645, -0.188051], [3.97155, 1.23255, 0.188051], [1.50645, 4.24545, -0.188051], [4.24545, 3.97155, 0.188051], [0.273913, 0.0, 1.880596], [2.465087, 2.739, 1.880596], [1.23255, 1.50645, 3.949243], [3.97155, 1.23255, 3.573142], [1.50645, 4.24545, 3.949243], [4.24545, 3.97155, 3.573142], [-0.273913, 0.0, 5.641789], [3.012913, 2.739, 5.641789], [0.0, 0.0, 0.0], [2.739, 2.739, 0.0], [0.0, 0.0, 3.761193], [2.739, 2.739, 3.761193], [2.739, 0.0, 1.880596], [0.0, 2.739, 1.880596], [2.739, 0.0, 5.641789], [0.0, 2.739, 5.641789]]}, "structure_after_relaxing_A": {"symbols": ["O", "O", "O", "O", "O", "O", "O", "O", "O", "O", "O", "O", "Ge", "Ge", "Ge", "Ge", "Sr", "Sr", "Sr", "Sr"], "cell": [[5.478, 0.0, 0.0], [0.0, 5.478, 0.0], [0.0, 0.0, 7.503746]], "positions": [[1.369471, 1.369531, 7.427928], [4.108471, 1.369469, 0.075818], [1.369529, 4.108531, 7.427928], [4.108529, 4.108469, 0.075818], [0.113498, 2.1e-05, 1.875937], [2.625502, 2.739021, 1.875937], [1.369471, 1.369531, 3.827691], [4.108471, 1.369469, 3.676055], [1.369529, 4.108531, 3.827691], [4.108529, 4.108469, 3.676055], [5.364502, -2.1e-05, 5.62781], [2.852498, 2.738979, 5.62781], [0.0, 0.0, 0.0], [2.739, 2.739, 0.0], [0.0, 0.0, 3.751873], [2.739, 2.739, 3.751873], [2.734593, -2e-05, 1.875937], [0.004407, 2.73898, 1.875937], [2.743407, 2e-05, 5.62781], [-0.004407, 2.73902, 5.62781]]}}], "superlattice": {"thicknesses_A": {"SrGeO₃": 20.6, "SrHf₀.₂₅Ge₀.₇₅O₃": 25.3}, "atoms_held": [1, 3, 6, 8, 11, 14, 17, 20, 23, 26, 29, 31, 34, 36, 39, 42, 45, 48, 51, 53, 56, 59, 63, 66, 70, 73, 76, 79, 82, 85, 89, 92, 95, 98, 102, 105, 108, 111, 115, 118], "structure_before_relaxing_A": {"symbols": ["O", "O", "O", "O", "O", "O", "O", "O", "O", "O", "O", "O", "O", "O", "O", "O", "O", "O", "O", "O", "O", "O", "O", "O", "O", "O", "O", "O", "O", "O", "O", "O", "O", "Ge", "Ge", "Ge", "Ge", "Ge", "Ge", "Ge", "Ge", "Ge", "Ge", "Ge", "Sr", "Sr", "Sr", "Sr", "Sr", "Sr", "Sr", "Sr", "Sr", "Sr", "Sr", "O", "O", "O", "O", "O", "O", "O", "O", "O", "O", "O", "O", "O", "O", "O", "O", "O", "O", "O", "O", "O", "O", "O", "O", "O", "O", "O", "O", "O", "O", "O", "O", "O", "O", "O", "O", "O", "O", "O", "Hf", "Hf", "Hf", "Ge", "Ge", "Ge", "Ge", "Ge", "Ge", "Ge", "Ge", "Ge", "Ge", "Sr", "Sr", "Sr", "Sr", "Sr", "Sr", "Sr", "Sr", "Sr", "Sr", "Sr", "Sr", "Sr"], "cell": [[5.478, 0.0, 0.0], [0.0, 5.478, 0.0], [-0.000296, -0.000604, 45.955873]], "positions": [[1.369175, 1.368926, 45.880055], [1.369471, 1.369531, 7.427928], [1.369471, 1.369531, 14.931674], [4.108471, 1.369469, 7.579564], [4.108471, 1.369469, 15.08331], [1.369233, 4.107927, 45.880055], [1.369529, 4.108531, 7.427928], [1.369529, 4.108531, 14.931674], [4.108529, 4.108469, 7.579564], [4.108529, 4.108469, 15.08331], [0.113498, 2.1e-05, 1.875937], [0.113498, 2.1e-05, 9.379683], [0.113498, 2.1e-05, 16.883429], [2.625502, 2.739021, 1.875937], [2.625502, 2.739021, 9.379683], [2.625502, 2.739021, 16.883429], [1.369471, 1.369531, 3.827691], [1.369471, 1.369531, 11.331437], [1.369471, 1.369531, 18.835183], [4.108471, 1.369469, 3.676055], [4.108471, 1.369469, 11.179801], [4.108471, 1.369469, 18.683547], [1.369529, 4.108531, 3.827691], [1.369529, 4.108531, 11.331437], [1.369529, 4.108531, 18.835183], [4.108529, 4.108469, 3.676055], [4.108529, 4.108469, 11.179801], [4.108529, 4.108469, 18.683547], [5.364502, -2.1e-05, 5.62781], [5.364502, -2.1e-05, 13.131556], [2.852498, 2.738979, 5.62781], [2.852498, 2.738979, 13.131556], [2.852498, 2.738979, 20.635302], [-0.0, -0.0, -0.0], [-0.0, -0.0, 7.503746], [-0.0, -0.0, 15.007492], [2.739, 2.739, 7.503746], [2.739, 2.739, 15.007492], [-0.0, -0.0, 3.751873], [-0.0, -0.0, 11.255619], [-0.0, -0.0, 18.759365], [2.739, 2.739, 3.751873], [2.739, 2.739, 11.255619], [2.739, 2.739, 18.759365], [2.734593, -2e-05, 1.875937], [2.734593, -2e-05, 9.379683], [2.734593, -2e-05, 16.883429], [0.004407, 2.73898, 1.875937], [0.004407, 2.73898, 9.379683], [0.004407, 2.73898, 16.883429], [2.743407, 2e-05, 5.62781], [2.743407, 2e-05, 13.131556], [5.473593, 2.73902, 5.62781], [5.473593, 2.73902, 13.131556], [5.473593, 2.73902, 20.635302], [1.290257, 1.580443, 22.582305], [1.290166, 1.580257, 30.37325], [1.290075, 1.580071, 38.164195], [3.897503, 1.290251, 22.583813], [3.897412, 1.290065, 30.374758], [3.897321, 1.289879, 38.165703], [3.897526, 1.290297, 0.000775], [1.580451, 4.187657, 22.582262], [1.58036, 4.187471, 30.373207], [1.580269, 4.187285, 38.164152], [4.187697, 3.897465, 22.583771], [4.187606, 3.897279, 30.374716], [4.187515, 3.897093, 38.165661], [4.18772, 3.897511, 0.000733], [0.000966, -0.000127, 24.635235], [0.000875, -0.000313, 32.42618], [0.000784, -0.000499, 40.217125], [2.737684, 2.738992, 24.586472], [2.737593, 2.738806, 32.377417], [2.737502, 2.73862, 40.168362], [1.401126, 1.337885, 26.479328], [1.401035, 1.337699, 34.270273], [1.400944, 1.337513, 42.061218], [4.139887, 1.401034, 26.477607], [4.139796, 1.400848, 34.268552], [4.139705, 1.400662, 42.059497], [1.337976, 4.076687, 26.479414], [1.337885, 4.076501, 34.270359], [1.337794, 4.076315, 42.061304], [4.076736, 4.139836, 26.477693], [4.076645, 4.13965, 34.268638], [4.076554, 4.139464, 42.059583], [5.476987, 3.5e-05, 20.530841], [5.476896, -0.000151, 28.321786], [5.476805, -0.000337, 36.112731], [5.476714, -0.000523, 43.903676], [2.740179, 2.73873, 28.370548], [2.740088, 2.738544, 36.161493], [2.739997, 2.738358, 43.952438], [-2.3e-05, -4.6e-05, 22.583038], [-0.000114, -0.000232, 30.373983], [-0.000205, -0.000418, 38.164928], [2.738977, 2.738954, 22.583038], [2.738886, 2.738768, 30.373983], [2.738795, 2.738582, 38.164928], [2.739, 2.739, 0.0], [-6.9e-05, -0.000139, 26.47851], [-0.00016, -0.000325, 34.269455], [-0.000251, -0.000511, 42.0604], [2.738931, 2.738861, 26.47851], [2.73884, 2.738675, 34.269455], [2.738749, 2.738489, 42.0604], [2.738914, -0.000164, 24.620052], [2.738823, -0.00035, 32.410997], [2.738732, 5.477464, 40.201942], [3.2e-05, 2.738865, 24.620073], [-5.9e-05, 2.738679, 32.411018], [-0.00015, 2.738493, 40.201963], [2.73904, 7.2e-05, 20.546024], [2.738949, -0.000114, 28.336969], [2.738858, -0.0003, 36.127914], [2.738767, -0.000486, 43.918859], [-0.00017, 2.738857, 28.336947], [5.477739, 2.738671, 36.127892], [5.477648, 2.738485, 43.918837]]}, "structure_after_relaxing_A": {"symbols": ["O", "O", "O", "O", "O", "O", "O", "O", "O", "O", "O", "O", "O", "O", "O", "O", "O", "O", "O", "O", "O", "O", "O", "O", "O", "O", "O", "O", "O", "O", "O", "O", "O", "Ge", "Ge", "Ge", "Ge", "Ge", "Ge", "Ge", "Ge", "Ge", "Ge", "Ge", "Sr", "Sr", "Sr", "Sr", "Sr", "Sr", "Sr", "Sr", "Sr", "Sr", "Sr", "O", "O", "O", "O", "O", "O", "O", "O", "O", "O", "O", "O", "O", "O", "O", "O", "O", "O", "O", "O", "O", "O", "O", "O", "O", "O", "O", "O", "O", "O", "O", "O", "O", "O", "O", "O", "O", "O", "O", "Hf", "Hf", "Hf", "Ge", "Ge", "Ge", "Ge", "Ge", "Ge", "Ge", "Ge", "Ge", "Ge", "Sr", "Sr", "Sr", "Sr", "Sr", "Sr", "Sr", "Sr", "Sr", "Sr", "Sr", "Sr", "Sr"], "cell": [[5.478, 0.0, 0.0], [0.0, 5.478, 0.0], [-0.000296, -0.000604, 45.955873]], "positions": [[1.369853, 1.368185, 45.83598], [1.369471, 1.369531, 7.427928], [1.366098, 1.371737, 14.932541], [4.108471, 1.369469, 7.579564], [4.106832, 1.366872, 15.069795], [1.364358, 4.108505, 45.837098], [1.369529, 4.108531, 7.427928], [1.371166, 4.112245, 14.932553], [4.108529, 4.108469, 7.579564], [4.111657, 4.10744, 15.069793], [0.090011, 0.002432, 1.829607], [0.113498, 2.1e-05, 9.379683], [0.091269, 0.000424, 16.865604], [2.647529, 2.740489, 1.826141], [2.625502, 2.739021, 9.379683], [2.647921, 2.739387, 16.873018], [1.367545, 1.372637, 3.786895], [1.369471, 1.369531, 11.331437], [1.384966, 1.355518, 18.793727], [4.10668, 1.369888, 3.651554], [4.108471, 1.369469, 11.179801], [4.12339, 1.386373, 18.69431], [1.369848, 4.111175, 3.786342], [1.369529, 4.108531, 11.331437], [1.354625, 4.093637, 18.793771], [4.108599, 4.109275, 3.650974], [4.108529, 4.108469, 11.179801], [4.092299, 4.124336, 18.694189], [5.371517, 0.000695, 5.611381], [5.364502, -2.1e-05, 13.131556], [2.844345, 2.740107, 5.611092], [2.852498, 2.738979, 13.131556], [2.797467, 2.738641, 20.629969], [0.001334, 0.002929, -0.059947], [0.0, -0.0, 7.503746], [-0.002391, 0.000691, 14.995953], [2.739, 2.739, 7.503746], [2.741346, 2.739715, 15.005448], [-0.002126, 0.001565, 3.72051], [0.0, 0.0, 11.255619], [7.8e-05, 0.00129, 18.721507], [2.740642, 2.740602, 3.718708], [2.739, 2.739, 11.255619], [2.736736, 2.740493, 18.762324], [2.736283, 0.00322, 1.827063], [2.734593, -2e-05, 9.379683], [2.733523, 0.002075, 16.868071], [0.002698, 2.742178, 1.826912], [0.004407, 2.73898, 9.379683], [0.005165, 2.740958, 16.868051], [2.741258, 0.000408, 5.609343], [2.743407, 2e-05, 13.131556], [5.476344, 2.739361, 5.609249], [5.473593, 2.73902, 13.131556], [5.475158, 2.741364, 20.588606], [1.300382, 1.569673, 22.592387], [1.290166, 1.580257, 30.37325], [1.282583, 1.588453, 38.170568], [3.906606, 1.298082, 22.643628], [3.897412, 1.290065, 30.374758], [3.889759, 1.286608, 38.191858], [4.111516, 1.374227, -0.010783], [1.570995, 4.177664, 22.593656], [1.58036, 4.187471, 30.373207], [1.586097, 4.194317, 38.17126], [4.179579, 3.905603, 22.64488], [4.187606, 3.897279, 30.374716], [4.19025, 3.892195, 38.192663], [4.104942, 4.115295, -0.010097], [0.021115, -0.000442, 24.66019], [0.000875, -0.000313, 32.42618], [0.027499, 0.001558, 40.253153], [2.708086, 2.739028, 24.609893], [2.737593, 2.738806, 32.377417], [2.701625, 2.74019, 40.203438], [1.400096, 1.337737, 26.508831], [1.401035, 1.337699, 34.270273], [1.386625, 1.351433, 42.137868], [4.136042, 1.399307, 26.482952], [4.139796, 1.400848, 34.268552], [4.126497, 1.3901, 42.069308], [1.337675, 4.075066, 26.50916], [1.337885, 4.076501, 34.270359], [1.347634, 4.090832, 42.137852], [4.075857, 4.136138, 26.48316], [4.076645, 4.13965, 34.268638], [4.087389, 4.130317, 42.068681], [5.427499, -0.000323, 20.567068], [5.466761, -0.000711, 28.330221], [5.476805, -0.000337, 36.112731], [5.408769, 0.001828, 44.003357], [2.749157, 2.738153, 28.383259], [2.740088, 2.738544, 36.161493], [2.804936, 2.742084, 43.997212], [-0.001949, -0.000846, 22.610786], [-0.000114, -0.000232, 30.373983], [0.000875, 0.000657, 38.187617], [2.740521, 2.738189, 22.628123], [2.738886, 2.738768, 30.373983], [2.735534, 2.739793, 38.171285], [2.735795, 2.74211, -0.068969], [0.001105, -0.001905, 26.494315], [-0.00016, -0.000325, 34.269455], [-0.003276, 0.001568, 42.123074], [2.734883, 2.737024, 26.497892], [2.73884, 2.738675, 34.269455], [2.740344, 2.740755, 42.085693], [2.738292, -0.004256, 24.642326], [2.738823, -0.00035, 32.410997], [2.736774, 5.479641, 40.24303], [-0.001392, 2.735355, 24.642357], [-5.9e-05, 2.738679, 32.411018], [0.001856, 2.740544, 40.243226], [2.740964, 0.00353, 20.588668], [2.73993, -0.001738, 28.348035], [2.738858, -0.0003, 36.127914], [2.740605, 0.000509, 44.002692], [-0.003302, 2.737342, 28.348073], [5.477739, 2.738671, 36.127892], [5.474216, 2.73936, 44.002961]]}}, "run_times": ["r²SCAN relaxation of a strained layer in the DFT code, 4 runs (20 atoms): 26 to 75 s each on 16 vCPUs (AMD EPYC, Intel Xeon).", "r²SCAN bands and permittivity of a strained layer in the DFT code, 2 runs (20 atoms): 99 to 104 s each on 16 vCPUs (AMD EPYC, Intel Xeon).", "r²SCAN, HSE06, dielectric-dependent hybrid and spin–orbit levels of a strained layer in the DFT code, 2 runs (20 atoms): 95 to 270 s each on 16 vCPUs (Intel Xeon).", "r²SCAN relaxation of the superlattice (120 atoms): 237 s on 16 vCPUs (Intel Xeon)."]}